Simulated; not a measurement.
{"material": "amorphous Al₀.₈Sc₀.₂O₀.₉₁N₀.₃₉ on GaN", "family": "amorphous insulators on GaN and silicon carbide", "design": {"channel": "GaN", "host": "Al", "guest": "Sc", "share": 0.2, "nitrogen": 0.3}, "what": "one periodic stack of amorphous Al₀.₈Sc₀.₂O₀.₉₁N₀.₃₉ and GaN(0001), with two interfaces", "formula": "Al48Ga120Sc12H18N146O60", "method": "Quenched from the melt with the learned potential PET-MAD, and partly relaxed in r²SCAN with the channel's inner planes held. The barriers use this stack's line-up, HSE06 edges for the channel, and dielectric-dependent PBE0 edges for the vibrating glass. The channel is two mirrored halves, whose backs are capped with hydrogen and face each other across a gap.", "check_against_measurements": {"summary": "Barriers for holes were compared with 18 photoemission values from three groups, mostly of simple oxides on GaN. A change of insulator within one group's values was 0.63 eV off, against 1.03 eV for predicting no change, but among the metal oxides alone it was hardly better than predicting no change. Barriers for electrons failed the same check (1.6 eV off, no better than no change), and oxynitrides, the interface's own dipole and the other properties are unchecked.", "properties": {"barrier for holes": {"bar": "missed, with an error in a change of 0.63 eV, where 0.5 was allowed and predicting no change gives 1.03", "least_change_taken_as_resolved": "0.65 eV"}}, "failed": {"barrier for electrons": "an error in a change of 1.63 eV, against a bar of 0.50 and 1.60 for predicting no change"}}, "known_limit": "Against 12 measured cases on GaN and SiC, ten of this method's conduction edges were within about 0.8 eV, as often high as low. MgO's was about 3 eV too low, and that of an oxide of Al and Ti 1.5 eV too high. So a change in the barrier for electrons between insulators was no better than predicting none.", "caveats": ["By our own rule, a cell is partly crystallised if its cations' strongest Bragg peak is over half a perfect crystal's. Glassy ones have 0.15 to 0.4 of it, and some lie between.", "The hybrid's gaps of these glasses can miss those of real films by about 2 eV either way. Silica's is 9.9 eV against a measured 8.9 (Afanas'ev and Stesmans, 2000), and MgO's barriers on GaN are 2.3 eV for holes and 0.1 for electrons, against a measured 1.2 and 2.8 (Supardan and colleagues, 2019)."], "against_photoemission": "This very pair wasn't compared. In the check's Al₂O₃ on GaN, the insulator's conduction edge over the channel's valence edge is 0.13 eV above the median of 3 series of measurements (whose values span 0.8 eV), and the barrier for holes is within 0.1 eV of the median of 2 series of measurements (whose values span 0.8 eV). Nitrogen moves the valence edge, and this design may miss by another amount.", "quench_ps": 13.8, "partly_crystallised": false, "strongest_bragg_peak_of_the_cations": 0.2, "barriers_ev": {"electrons": 0.856, "holes": 1.218}, "r2scan_gap_at_one_k_point_ev": 0.123, "largest_force_left_ev_angstrom": 0.1, "structure_from_learned_potential": {"lattice_angstrom": [[9.567, 5.524, 0.0], [-9.567, 5.524, 0.0], [0.0, 0.0, 46.461]], "sites_fractional": [["Ga", 0.9983, 0.4937, 0.6055], ["Ga", 0.1714, 0.8249, 0.6054], ["Ga", 0.0023, 0.9917, 0.6035], ["Ga", 0.1686, 0.3272, 0.604], ["Ga", 0.338, 0.6629, 0.6023], ["Ga", 0.3316, 0.1606, 0.6019], ["Ga", 0.4969, 0.4924, 0.6034], ["Ga", 0.6651, 0.8299, 0.6018], ["Ga", 0.5016, 0.9939, 0.6017], ["Ga", 0.6653, 0.3318, 0.6016], ["Ga", 0.8326, 0.6589, 0.6033], ["Ga", 0.8354, 0.163, 0.6024], ["N", 0.1669, 0.6582, 0.591], ["N", 0.3323, 0.9945, 0.5902], ["N", 0.1648, 0.1611, 0.5905], ["N", 0.3308, 0.4925, 0.5901], ["N", 0.5008, 0.8283, 0.5879], ["N", 0.4967, 0.3268, 0.5891], ["N", 0.6659, 0.6609, 0.5914], ["N", 0.8367, 0.9957, 0.59], ["N", 0.669, 0.1649, 0.5906], ["N", 0.8356, 0.496, 0.5897], ["N", 0.002, 0.8258, 0.5908], ["N", 0.0034, 0.3306, 0.5911], ["Ga", 0.1665, 0.6657, 0.5482], ["Ga", 0.3326, 0.9988, 0.5476], ["Ga", 0.1662, 0.1663, 0.5475], ["Ga", 0.3328, 0.499, 0.5476], ["Ga", 0.4999, 0.8326, 0.5466], ["Ga", 0.4995, 0.3327, 0.5471], ["Ga", 0.6666, 0.6657, 0.5479], ["Ga", 0.8341, 0.9996, 0.5475], ["Ga", 0.667, 0.1665, 0.5475], ["Ga", 0.8345, 0.5, 0.5475], ["Ga", 0.0007, 0.8323, 0.548], ["Ga", 0.001, 0.334, 0.548], ["N", 0.0, 0.5, 0.5342], ["N", 0.1667, 0.8333, 0.5342], ["N", 0.0, 0.0, 0.5342], ["N", 0.1667, 0.3333, 0.5342], ["N", 0.3333, 0.6667, 0.5342], ["N", 0.3333, 0.1667, 0.5342], ["N", 0.5, 0.5, 0.5342], ["N", 0.6667, 0.8333, 0.5342], ["N", 0.5, 0.0, 0.5342], ["N", 0.6667, 0.3333, 0.5342], ["N", 0.8333, 0.6667, 0.5342], ["N", 0.8333, 0.1667, 0.5342], ["Ga", 0.0, 0.5, 0.4921], ["Ga", 0.1667, 0.8333, 0.4921], ["Ga", 0.0, 0.0, 0.4921], ["Ga", 0.1667, 0.3333, 0.4921], ["Ga", 0.3333, 0.6667, 0.4921], ["Ga", 0.3333, 0.1667, 0.4921], ["Ga", 0.5, 0.5, 0.4921], ["Ga", 0.6667, 0.8333, 0.4921], ["Ga", 0.5, 0.0, 0.4921], ["Ga", 0.6667, 0.3333, 0.4921], ["Ga", 0.8333, 0.6667, 0.4921], ["Ga", 0.8333, 0.1667, 0.4921], ["N", 0.1667, 0.6667, 0.4783], ["N", 0.3333, 1.0, 0.4783], ["N", 0.1667, 0.1667, 0.4783], ["N", 0.3333, 0.5, 0.4783], ["N", 0.5, 0.8333, 0.4783], ["N", 0.5, 0.3333, 0.4783], ["N", 0.6667, 0.6667, 0.4783], ["N", 0.8333, 1.0, 0.4783], ["N", 0.6667, 0.1667, 0.4783], ["N", 0.8333, 0.5, 0.4783], ["N", 0.0, 0.8333, 0.4783], ["N", 1.0, 0.3333, 0.4783], ["Ga", 0.1667, 0.6667, 0.4362], ["Ga", 0.3333, 1.0, 0.4362], ["Ga", 0.1667, 0.1667, 0.4362], ["Ga", 0.3333, 0.5, 0.4362], ["Ga", 0.5, 0.8333, 0.4362], ["Ga", 0.5, 0.3333, 0.4362], ["Ga", 0.6667, 0.6667, 0.4362], ["Ga", 0.8333, 1.0, 0.4362], ["Ga", 0.6667, 0.1667, 0.4362], ["Ga", 0.8333, 0.5, 0.4362], ["Ga", 0.0, 0.8333, 0.4362], ["Ga", 1.0, 0.3333, 0.4362], ["N", 0.0, 0.5, 0.4224], ["N", 0.1667, 0.8333, 0.4224], ["N", 0.0, 0.0, 0.4224], ["N", 0.1667, 0.3333, 0.4224], ["N", 0.3333, 0.6667, 0.4224], ["N", 0.3333, 0.1667, 0.4224], ["N", 0.5, 0.5, 0.4224], ["N", 0.6667, 0.8333, 0.4224], ["N", 0.5, 0.0, 0.4224], ["N", 0.6667, 0.3333, 0.4224], ["N", 0.8333, 0.6667, 0.4224], ["N", 0.8333, 0.1667, 0.4224], ["Ga", 0.0, 0.5, 0.3803], ["Ga", 0.1667, 0.8333, 0.3803], ["Ga", 0.0, 0.0, 0.3803], ["Ga", 0.1667, 0.3333, 0.3803], ["Ga", 0.3333, 0.6667, 0.3803], ["Ga", 0.3333, 0.1667, 0.3803], ["Ga", 0.5, 0.5, 0.3803], ["Ga", 0.6667, 0.8333, 0.3803], ["Ga", 0.5, 0.0, 0.3803], ["Ga", 0.6667, 0.3333, 0.3803], ["Ga", 0.8333, 0.6667, 0.3803], ["Ga", 0.8333, 0.1667, 0.3803], ["N", 0.1667, 0.6667, 0.3665], ["N", 0.3333, 1.0, 0.3665], ["N", 0.1667, 0.1667, 0.3665], ["N", 0.3333, 0.5, 0.3665], ["N", 0.5, 0.8333, 0.3665], ["N", 0.5, 0.3333, 0.3665], ["N", 0.6667, 0.6667, 0.3665], ["N", 0.8333, 1.0, 0.3665], ["N", 0.6667, 0.1667, 0.3665], ["N", 0.8333, 0.5, 0.3665], ["N", 0.0, 0.8333, 0.3665], ["N", 1.0, 0.3333, 0.3665], ["H", 0.3333, 1.0, 0.3446], ["H", 0.1667, 0.1667, 0.3446], ["H", 0.3333, 0.5, 0.3446], ["H", 0.5, 0.8333, 0.3446], ["H", 0.6667, 0.6667, 0.3446], ["H", 0.6667, 0.1667, 0.3446], ["H", 0.8333, 0.5, 0.3446], ["H", 0.0, 0.8333, 0.3446], ["H", 1.0, 0.3333, 0.3446], ["Ga", 0.008, 0.5067, 0.0027], ["Ga", 0.1761, 0.8448, 0.9987], ["Ga", 0.0087, 0.01, 0.0012], ["Ga", 0.1661, 0.3406, 0.9997], ["Ga", 0.3397, 0.6729, 0.9988], ["Ga", 0.3418, 0.1763, 0.0012], ["Ga", 0.498, 0.5042, 0.995], ["Ga", 0.6724, 0.8367, 0.0014], ["Ga", 0.5043, 0.0056, 0.001], ["Ga", 0.6784, 0.3451, 0.0017], ["Ga", 0.8379, 0.6719, 0.0029], ["Ga", 0.8382, 0.1711, 0.9986], ["N", 0.1749, 0.6762, 0.0139], ["N", 0.3408, 0.009, 0.0142], ["N", 0.174, 0.1752, 0.0138], ["N", 0.3346, 0.5054, 0.0131], ["N", 0.5056, 0.8387, 0.0134], ["N", 0.5088, 0.3441, 0.0128], ["N", 0.6662, 0.667, 0.0132], ["N", 0.8391, 0.0049, 0.0138], ["N", 0.6722, 0.1728, 0.0132], ["N", 0.8416, 0.5082, 0.0154], ["N", 0.0069, 0.8416, 0.0136], ["N", 0.9972, 0.336, 0.0148], ["Ga", 0.1686, 0.6684, 0.0558], ["Ga", 0.334, 0.0009, 0.0561], ["Ga", 0.1678, 0.1682, 0.056], ["Ga", 0.3339, 0.5008, 0.0551], ["Ga", 0.5, 0.8333, 0.0559], ["Ga", 0.5013, 0.3358, 0.0554], ["Ga", 0.6651, 0.6654, 0.0556], ["Ga", 0.8342, 0.001, 0.056], ["Ga", 0.668, 0.1675, 0.0557], ["Ga", 0.8345, 0.5007, 0.057], ["Ga", 0.0017, 0.8348, 0.056], ["Ga", 0.9994, 0.3331, 0.0563], ["N", 0.0, 0.5, 0.0697], ["N", 0.1667, 0.8333, 0.0697], ["N", 0.0, 0.0, 0.0697], ["N", 0.1667, 0.3333, 0.0697], ["N", 0.3333, 0.6667, 0.0697], ["N", 0.3333, 0.1667, 0.0697], ["N", 0.5, 0.5, 0.0697], ["N", 0.6667, 0.8333, 0.0697], ["N", 0.5, 0.0, 0.0697], ["N", 0.6667, 0.3333, 0.0697], ["N", 0.8333, 0.6667, 0.0697], ["N", 0.8333, 0.1667, 0.0697], ["Ga", 0.0, 0.5, 0.1118], ["Ga", 0.1667, 0.8333, 0.1118], ["Ga", 0.0, 0.0, 0.1118], ["Ga", 0.1667, 0.3333, 0.1118], ["Ga", 0.3333, 0.6667, 0.1118], ["Ga", 0.3333, 0.1667, 0.1118], ["Ga", 0.5, 0.5, 0.1118], ["Ga", 0.6667, 0.8333, 0.1118], ["Ga", 0.5, 0.0, 0.1118], ["Ga", 0.6667, 0.3333, 0.1118], ["Ga", 0.8333, 0.6667, 0.1118], ["Ga", 0.8333, 0.1667, 0.1118], ["N", 0.1667, 0.6667, 0.1256], ["N", 0.3333, 1.0, 0.1256], ["N", 0.1667, 0.1667, 0.1256], ["N", 0.3333, 0.5, 0.1256], ["N", 0.5, 0.8333, 0.1256], ["N", 0.5, 0.3333, 0.1256], ["N", 0.6667, 0.6667, 0.1256], ["N", 0.8333, 1.0, 0.1256], ["N", 0.6667, 0.1667, 0.1256], ["N", 0.8333, 0.5, 0.1256], ["N", 0.0, 0.8333, 0.1256], ["N", 1.0, 0.3333, 0.1256], ["Ga", 0.1667, 0.6667, 0.1677], ["Ga", 0.3333, 1.0, 0.1677], ["Ga", 0.1667, 0.1667, 0.1677], ["Ga", 0.3333, 0.5, 0.1677], ["Ga", 0.5, 0.8333, 0.1677], ["Ga", 0.5, 0.3333, 0.1677], ["Ga", 0.6667, 0.6667, 0.1677], ["Ga", 0.8333, 1.0, 0.1677], ["Ga", 0.6667, 0.1667, 0.1677], ["Ga", 0.8333, 0.5, 0.1677], ["Ga", 0.0, 0.8333, 0.1677], ["Ga", 1.0, 0.3333, 0.1677], ["N", 0.0, 0.5, 0.1815], ["N", 0.1667, 0.8333, 0.1815], ["N", 0.0, 0.0, 0.1815], ["N", 0.1667, 0.3333, 0.1815], ["N", 0.3333, 0.6667, 0.1815], ["N", 0.3333, 0.1667, 0.1815], ["N", 0.5, 0.5, 0.1815], ["N", 0.6667, 0.8333, 0.1815], ["N", 0.5, 0.0, 0.1815], ["N", 0.6667, 0.3333, 0.1815], ["N", 0.8333, 0.6667, 0.1815], ["N", 0.8333, 0.1667, 0.1815], ["Ga", 0.0, 0.5, 0.2236], ["Ga", 0.1667, 0.8333, 0.2236], ["Ga", 0.0, 0.0, 0.2236], ["Ga", 0.1667, 0.3333, 0.2236], ["Ga", 0.3333, 0.6667, 0.2236], ["Ga", 0.3333, 0.1667, 0.2236], ["Ga", 0.5, 0.5, 0.2236], ["Ga", 0.6667, 0.8333, 0.2236], ["Ga", 0.5, 0.0, 0.2236], ["Ga", 0.6667, 0.3333, 0.2236], ["Ga", 0.8333, 0.6667, 0.2236], ["Ga", 0.8333, 0.1667, 0.2236], ["N", 0.1667, 0.6667, 0.2374], ["N", 0.3333, 1.0, 0.2374], ["N", 0.1667, 0.1667, 0.2374], ["N", 0.3333, 0.5, 0.2374], ["N", 0.5, 0.8333, 0.2374], ["N", 0.5, 0.3333, 0.2374], ["N", 0.6667, 0.6667, 0.2374], ["N", 0.8333, 1.0, 0.2374], ["N", 0.6667, 0.1667, 0.2374], ["N", 0.8333, 0.5, 0.2374], ["N", 0.0, 0.8333, 0.2374], ["N", 1.0, 0.3333, 0.2374], ["H", 0.3333, 1.0, 0.2593], ["H", 0.1667, 0.1667, 0.2593], ["H", 0.3333, 0.5, 0.2593], ["H", 0.5, 0.8333, 0.2593], ["H", 0.6667, 0.6667, 0.2593], ["H", 0.6667, 0.1667, 0.2593], ["H", 0.8333, 0.5, 0.2593], ["H", 0.0, 0.8333, 0.2593], ["H", 1.0, 0.3333, 0.2593], ["O", 0.3346, 0.6976, 0.9583], ["Al", 0.7003, 0.799, 0.7054], ["Al", 0.6639, 0.8298, 0.7759], ["Al", 0.3668, 0.0717, 0.7384], ["O", 0.9031, 0.0956, 0.9103], ["N", 0.4635, 0.2803, 0.8563], ["Sc", 0.5195, 0.6685, 0.9293], ["Al", 0.0991, 0.0728, 0.7368], ["Al", 0.1191, 0.6378, 0.6659], ["N", 0.9759, 0.47, 0.6481], ["O", 0.1333, 0.1788, 0.8633], ["N", 0.7503, 0.7297, 0.783], ["O", 0.3214, 0.1647, 0.6443], ["O", 0.3784, 0.6697, 0.6417], ["Al", 0.5618, 0.9363, 0.8772], ["Al", 0.6311, 0.2377, 0.7064], ["Al", 0.9046, 0.5187, 0.7209], ["O", 0.0163, 0.0197, 0.9593], ["N", 0.9824, 0.3569, 0.884], ["Al", 0.6633, 0.9824, 0.9446], ["Sc", 0.1616, 0.3597, 0.8837], ["O", 0.0264, 0.4556, 0.7333], ["Al", 0.5037, 0.8299, 0.6595], ["N", 0.2982, 0.2887, 0.8123], ["N", 0.5281, 0.4929, 0.7454], ["N", 0.5064, 0.3206, 0.9128], ["Al", 0.939, 0.1164, 0.7862], ["O", 0.5397, 0.8026, 0.8512], ["Al", 0.1143, 0.8242, 0.7246], ["Al", 0.1315, 0.8112, 0.8282], ["O", 0.68, 0.8793, 0.7376], ["Al", 0.6825, 0.301, 0.8095], ["Sc", 0.3572, 0.9905, 0.6674], ["Al", 0.0139, 0.1738, 0.9426], ["O", 0.7158, 0.7294, 0.912], ["Al", 0.8259, 0.1904, 0.8902], ["Al", 0.0708, 0.3219, 0.7286], ["N", 0.7486, 0.4277, 0.6986], ["O", 0.1079, 0.321, 0.9632], ["Sc", 0.7492, 0.6435, 0.8283], ["O", 0.2937, 0.8152, 0.8139], ["O", 0.5334, 0.5656, 0.8306], ["O", 0.5086, 0.2407, 0.7309], ["N", 0.6479, 0.4395, 0.8019], ["Al", 0.8142, 0.4824, 0.6597], ["O", 0.0287, 0.0224, 0.7922], ["O", 0.0078, 0.758, 0.7985], ["Al", 0.862, 0.5281, 0.9469], ["O", 0.1564, 0.3023, 0.6494], ["N", 0.1811, 0.736, 0.7522], ["O", 0.4553, 0.9893, 0.7504], ["Al", 0.2756, 0.1799, 0.8463], ["N", 0.4633, 0.5019, 0.9553], ["Al", 0.3033, 0.7152, 0.7837], ["Al", 0.22, 0.116, 0.7943], ["N", 0.7306, 0.5472, 0.8682], ["Al", 0.2231, 0.4039, 0.8124], ["O", 0.7214, 0.3702, 0.9612], ["Al", 0.0751, 0.7457, 0.8965], ["Al", 0.1793, 0.617, 0.7209], ["O", 0.674, 0.8674, 0.6416], ["Sc", 0.6393, 0.078, 0.7735], ["Al", 0.6295, 0.5063, 0.7103], ["O", 0.0587, 0.5404, 0.7981], ["O", 0.8686, 0.1606, 0.643], ["O", 0.8569, 0.5642, 0.7546], ["Al", 0.3778, 0.3033, 0.7294], ["O", 0.6795, 0.8401, 0.9602], ["N", 0.1646, 0.8087, 0.6469], ["O", 0.9758, 0.2524, 0.6956], ["O", 0.5357, 0.7266, 0.6881], ["O", 0.4635, 0.4561, 0.6423], ["O", 0.3573, 0.1858, 0.9605], ["Al", 0.5516, 0.4406, 0.8827], ["O", 0.5452, 0.1217, 0.8062], ["Sc", 0.1958, 0.016, 0.9356], ["N", 0.2414, 0.9946, 0.7059], ["O", 0.7035, 0.1396, 0.7222], ["O", 0.8228, 0.3558, 0.8342], ["O", 0.6581, 0.3756, 0.6404], ["Al", 0.3842, 0.8919, 0.9309], ["O", 0.2009, 0.5541, 0.685], ["N", 0.2406, 0.0157, 0.8265], ["N", 0.7541, 0.994, 0.7984], ["O", 0.1969, 0.2364, 0.9208], ["Al", 0.9381, 0.3699, 0.8062], ["O", 0.0362, 0.2832, 0.8047], ["O", 0.4624, 0.3974, 0.6924], ["O", 0.8126, 0.9693, 0.6911], ["Al", 0.8382, 0.1012, 0.7163], ["O", 0.7909, 0.2764, 0.7824], ["Sc", 0.5594, 0.2157, 0.9396], ["O", 0.9275, 0.5862, 0.9121], ["O", 0.0081, 0.884, 0.7429], ["Al", 0.1709, 0.6804, 0.9486], ["O", 0.298, 0.5386, 0.7851], ["Al", 0.4895, 0.3163, 0.659], ["Al", 0.7259, 0.9197, 0.8375], ["Al", 0.0202, 0.6365, 0.7747], ["Al", 0.3735, 0.3311, 0.937], ["Sc", 0.4778, 0.8459, 0.7282], ["Al", 0.8408, 0.9938, 0.6538], ["Al", 0.1636, 0.1414, 0.6622], ["O", 0.4905, 0.8022, 0.7766], ["Sc", 0.9697, 0.0087, 0.8791], ["Al", 0.6843, 0.5472, 0.7696], ["N", 0.973, 0.1444, 0.7457], ["N", 0.0015, 0.9791, 0.6473], ["Sc", 0.8579, 0.8279, 0.9417], ["O", 0.8444, 0.6658, 0.9625], ["N", 0.2678, 0.1418, 0.7568], ["O", 0.2634, 0.4924, 0.8466], ["N", 0.5374, 0.881, 0.9146], ["Al", 0.0026, 0.3189, 0.66], ["O", 0.5267, 0.0155, 0.9598], ["O", 0.8566, 0.6549, 0.6454], ["Al", 0.0058, 0.8128, 0.6558], ["O", 0.0155, 0.5401, 0.9624], ["Sc", 0.3768, 0.5329, 0.6712], ["O", 0.7528, 0.6798, 0.7048], ["O", 0.4692, 0.0157, 0.8617], ["N", 0.2008, 0.8586, 0.9582], ["O", 0.3454, 0.6411, 0.7323], ["N", 0.0071, 0.8723, 0.905], ["O", 0.222, 0.7426, 0.9122], ["Al", 0.4001, 0.9971, 0.8264], ["Al", 0.3776, 0.525, 0.7522], ["N", 0.0409, 0.7005, 0.8586], ["O", 0.4147, 0.8711, 0.6899], ["Sc", 0.9001, 0.4921, 0.8698], ["O", 0.4535, 0.541, 0.8887], ["O", 0.4892, 0.9632, 0.6403], ["O", 0.5175, 0.1828, 0.6769], ["O", 0.6646, 0.1898, 0.9012], ["Al", 0.4441, 0.6144, 0.8547], ["Al", 0.4868, 0.3892, 0.8219], ["Al", 0.8209, 0.7242, 0.8836], ["N", 0.0437, 0.6715, 0.6999], ["Al", 0.4943, 0.1675, 0.8848], ["O", 0.8232, 0.1289, 0.9587], ["O", 0.743, 0.0459, 0.8644], ["N", 0.1954, 0.1126, 0.7013], ["Al", 0.9378, 0.8465, 0.7788], ["N", 0.8287, 0.8422, 0.8521], ["O", 0.2509, 0.373, 0.7318], ["O", 0.3784, 0.0401, 0.9138]]}, "structure_after_r2scan": {"lattice_angstrom": [[9.567, 5.524, 0.0], [-9.567, 5.524, 0.0], [0.0, 0.0, 46.461]], "sites_fractional": [["Ga", 0.9956, 0.4925, 0.6057], ["Ga", 0.1682, 0.8238, 0.6058], ["Ga", 0.9998, 0.9922, 0.6037], ["Ga", 0.1666, 0.3283, 0.6042], ["Ga", 0.3354, 0.6618, 0.6024], ["Ga", 0.329, 0.1603, 0.6021], ["Ga", 0.4946, 0.4918, 0.6035], ["Ga", 0.6627, 0.8292, 0.6021], ["Ga", 0.499, 0.9929, 0.6023], ["Ga", 0.6629, 0.3311, 0.6019], ["Ga", 0.8304, 0.6586, 0.6036], ["Ga", 0.8336, 0.1626, 0.6027], ["N", 0.1646, 0.6577, 0.5912], ["N", 0.3302, 0.994, 0.5907], ["N", 0.163, 0.1615, 0.5906], ["N", 0.3297, 0.4927, 0.5899], ["N", 0.4985, 0.8278, 0.5882], ["N", 0.4947, 0.3261, 0.5892], ["N", 0.664, 0.6605, 0.5915], ["N", 0.8339, 0.9952, 0.5902], ["N", 0.6665, 0.1639, 0.591], ["N", 0.8331, 0.4955, 0.5899], ["N", 0.9998, 0.8258, 0.5911], ["N", 0.0006, 0.33, 0.591], ["Ga", 0.1661, 0.6655, 0.5484], ["Ga", 0.3323, 0.9987, 0.5479], ["Ga", 0.166, 0.1663, 0.5476], ["Ga", 0.3326, 0.4991, 0.5476], ["Ga", 0.4997, 0.8325, 0.5468], ["Ga", 0.4992, 0.3326, 0.5472], ["Ga", 0.6664, 0.6657, 0.548], ["Ga", 0.8338, 0.9995, 0.5476], ["Ga", 0.6668, 0.1664, 0.5478], ["Ga", 0.8342, 0.4999, 0.5477], ["Ga", 0.0005, 0.8324, 0.5482], ["Ga", 0.0006, 0.3339, 0.548], ["N", 0.0, 0.5, 0.5342], ["N", 0.1667, 0.8333, 0.5342], ["N", 0.0, 0.0, 0.5342], ["N", 0.1667, 0.3333, 0.5342], ["N", 0.3333, 0.6667, 0.5342], ["N", 0.3333, 0.1667, 0.5342], ["N", 0.5, 0.5, 0.5342], ["N", 0.6667, 0.8333, 0.5342], ["N", 0.5, 0.0, 0.5342], ["N", 0.6667, 0.3333, 0.5342], ["N", 0.8333, 0.6667, 0.5342], ["N", 0.8333, 0.1667, 0.5342], ["Ga", 0.0, 0.5, 0.4921], ["Ga", 0.1667, 0.8333, 0.4921], ["Ga", 0.0, 0.0, 0.4921], ["Ga", 0.1667, 0.3333, 0.4921], ["Ga", 0.3333, 0.6667, 0.4921], ["Ga", 0.3333, 0.1667, 0.4921], ["Ga", 0.5, 0.5, 0.4921], ["Ga", 0.6667, 0.8333, 0.4921], ["Ga", 0.5, 0.0, 0.4921], ["Ga", 0.6667, 0.3333, 0.4921], ["Ga", 0.8333, 0.6667, 0.4921], ["Ga", 0.8333, 0.1667, 0.4921], ["N", 0.1667, 0.6667, 0.4783], ["N", 0.3333, 1.0, 0.4783], ["N", 0.1667, 0.1667, 0.4783], ["N", 0.3333, 0.5, 0.4783], ["N", 0.5, 0.8333, 0.4783], ["N", 0.5, 0.3333, 0.4783], ["N", 0.6667, 0.6667, 0.4783], ["N", 0.8333, 1.0, 0.4783], ["N", 0.6667, 0.1667, 0.4783], ["N", 0.8333, 0.5, 0.4783], ["N", 0.0, 0.8333, 0.4783], ["N", 1.0, 0.3333, 0.4783], ["Ga", 0.1667, 0.6667, 0.4362], ["Ga", 0.3333, 1.0, 0.4362], ["Ga", 0.1667, 0.1667, 0.4362], ["Ga", 0.3333, 0.5, 0.4362], ["Ga", 0.5, 0.8333, 0.4362], ["Ga", 0.5, 0.3333, 0.4362], ["Ga", 0.6667, 0.6667, 0.4362], ["Ga", 0.8333, 1.0, 0.4362], ["Ga", 0.6667, 0.1667, 0.4362], ["Ga", 0.8333, 0.5, 0.4362], ["Ga", 0.0, 0.8333, 0.4362], ["Ga", 1.0, 0.3333, 0.4362], ["N", 0.0, 0.5, 0.4224], ["N", 0.1667, 0.8333, 0.4224], ["N", 0.0, 0.0, 0.4224], ["N", 0.1667, 0.3333, 0.4224], ["N", 0.3333, 0.6667, 0.4224], ["N", 0.3333, 0.1667, 0.4224], ["N", 0.5, 0.5, 0.4224], ["N", 0.6667, 0.8333, 0.4224], ["N", 0.5, 0.0, 0.4224], ["N", 0.6667, 0.3333, 0.4224], ["N", 0.8333, 0.6667, 0.4224], ["N", 0.8333, 0.1667, 0.4224], ["Ga", 0.0, 0.5, 0.3803], ["Ga", 0.1667, 0.8333, 0.3803], ["Ga", 0.0, 0.0, 0.3803], ["Ga", 0.1667, 0.3333, 0.3803], ["Ga", 0.3333, 0.6667, 0.3803], ["Ga", 0.3333, 0.1667, 0.3803], ["Ga", 0.5, 0.5, 0.3803], ["Ga", 0.6667, 0.8333, 0.3803], ["Ga", 0.5, 0.0, 0.3803], ["Ga", 0.6667, 0.3333, 0.3803], ["Ga", 0.8333, 0.6667, 0.3803], ["Ga", 0.8333, 0.1667, 0.3803], ["N", 0.1667, 0.6667, 0.3665], ["N", 0.3333, 1.0, 0.3665], ["N", 0.1667, 0.1667, 0.3665], ["N", 0.3333, 0.5, 0.3665], ["N", 0.5, 0.8333, 0.3665], ["N", 0.5, 0.3333, 0.3665], ["N", 0.6667, 0.6667, 0.3665], ["N", 0.8333, 1.0, 0.3665], ["N", 0.6667, 0.1667, 0.3665], ["N", 0.8333, 0.5, 0.3665], ["N", 0.0, 0.8333, 0.3665], ["N", 1.0, 0.3333, 0.3665], ["H", 0.3333, 1.0, 0.3446], ["H", 0.1667, 0.1667, 0.3446], ["H", 0.3333, 0.5, 0.3446], ["H", 0.5, 0.8333, 0.3446], ["H", 0.6667, 0.6667, 0.3446], ["H", 0.6667, 0.1667, 0.3446], ["H", 0.8333, 0.5, 0.3446], ["H", 0.0, 0.8333, 0.3446], ["H", 1.0, 0.3333, 0.3446], ["Ga", 0.0055, 0.5064, 0.0027], ["Ga", 0.1741, 0.845, 0.9989], ["Ga", 0.0059, 0.0093, 0.0012], ["Ga", 0.1628, 0.3395, 0.9998], ["Ga", 0.3368, 0.672, 0.9988], ["Ga", 0.3389, 0.1759, 0.0011], ["Ga", 0.4943, 0.5034, 0.995], ["Ga", 0.6695, 0.8364, 0.0015], ["Ga", 0.5018, 0.0058, 0.0011], ["Ga", 0.676, 0.3446, 0.0017], ["Ga", 0.8354, 0.6716, 0.0029], ["Ga", 0.8355, 0.1706, 0.9988], ["N", 0.1728, 0.6759, 0.0138], ["N", 0.3388, 0.0092, 0.0143], ["N", 0.1714, 0.1746, 0.0138], ["N", 0.3317, 0.5046, 0.0131], ["N", 0.5029, 0.8385, 0.0133], ["N", 0.5065, 0.3434, 0.0127], ["N", 0.6639, 0.6669, 0.0131], ["N", 0.8368, 0.0045, 0.0139], ["N", 0.67, 0.1727, 0.0132], ["N", 0.8394, 0.508, 0.0153], ["N", 0.0047, 0.8411, 0.0136], ["N", 0.9947, 0.3359, 0.0149], ["Ga", 0.1684, 0.6684, 0.0559], ["Ga", 0.3338, 0.001, 0.0562], ["Ga", 0.1675, 0.1682, 0.0561], ["Ga", 0.3334, 0.5007, 0.0552], ["Ga", 0.4996, 0.8333, 0.0559], ["Ga", 0.5008, 0.3356, 0.0554], ["Ga", 0.6647, 0.6654, 0.0556], ["Ga", 0.8339, 0.0009, 0.0561], ["Ga", 0.6677, 0.1675, 0.0558], ["Ga", 0.8342, 0.5007, 0.057], ["Ga", 0.0014, 0.8347, 0.056], ["Ga", 0.9991, 0.3331, 0.0564], ["N", 0.0, 0.5, 0.0697], ["N", 0.1667, 0.8333, 0.0697], ["N", 0.0, 0.0, 0.0697], ["N", 0.1667, 0.3333, 0.0697], ["N", 0.3333, 0.6667, 0.0697], ["N", 0.3333, 0.1667, 0.0697], ["N", 0.5, 0.5, 0.0697], ["N", 0.6667, 0.8333, 0.0697], ["N", 0.5, 0.0, 0.0697], ["N", 0.6667, 0.3333, 0.0697], ["N", 0.8333, 0.6667, 0.0697], ["N", 0.8333, 0.1667, 0.0697], ["Ga", 0.0, 0.5, 0.1118], ["Ga", 0.1667, 0.8333, 0.1118], ["Ga", 0.0, 0.0, 0.1118], ["Ga", 0.1667, 0.3333, 0.1118], ["Ga", 0.3333, 0.6667, 0.1118], ["Ga", 0.3333, 0.1667, 0.1118], ["Ga", 0.5, 0.5, 0.1118], ["Ga", 0.6667, 0.8333, 0.1118], ["Ga", 0.5, 0.0, 0.1118], ["Ga", 0.6667, 0.3333, 0.1118], ["Ga", 0.8333, 0.6667, 0.1118], ["Ga", 0.8333, 0.1667, 0.1118], ["N", 0.1667, 0.6667, 0.1256], ["N", 0.3333, 1.0, 0.1256], ["N", 0.1667, 0.1667, 0.1256], ["N", 0.3333, 0.5, 0.1256], ["N", 0.5, 0.8333, 0.1256], ["N", 0.5, 0.3333, 0.1256], ["N", 0.6667, 0.6667, 0.1256], ["N", 0.8333, 1.0, 0.1256], ["N", 0.6667, 0.1667, 0.1256], ["N", 0.8333, 0.5, 0.1256], ["N", 0.0, 0.8333, 0.1256], ["N", 1.0, 0.3333, 0.1256], ["Ga", 0.1667, 0.6667, 0.1677], ["Ga", 0.3333, 1.0, 0.1677], ["Ga", 0.1667, 0.1667, 0.1677], ["Ga", 0.3333, 0.5, 0.1677], ["Ga", 0.5, 0.8333, 0.1677], ["Ga", 0.5, 0.3333, 0.1677], ["Ga", 0.6667, 0.6667, 0.1677], ["Ga", 0.8333, 1.0, 0.1677], ["Ga", 0.6667, 0.1667, 0.1677], ["Ga", 0.8333, 0.5, 0.1677], ["Ga", 0.0, 0.8333, 0.1677], ["Ga", 1.0, 0.3333, 0.1677], ["N", 0.0, 0.5, 0.1815], ["N", 0.1667, 0.8333, 0.1815], ["N", 0.0, 0.0, 0.1815], ["N", 0.1667, 0.3333, 0.1815], ["N", 0.3333, 0.6667, 0.1815], ["N", 0.3333, 0.1667, 0.1815], ["N", 0.5, 0.5, 0.1815], ["N", 0.6667, 0.8333, 0.1815], ["N", 0.5, 0.0, 0.1815], ["N", 0.6667, 0.3333, 0.1815], ["N", 0.8333, 0.6667, 0.1815], ["N", 0.8333, 0.1667, 0.1815], ["Ga", 0.0, 0.5, 0.2236], ["Ga", 0.1667, 0.8333, 0.2236], ["Ga", 0.0, 0.0, 0.2236], ["Ga", 0.1667, 0.3333, 0.2236], ["Ga", 0.3333, 0.6667, 0.2236], ["Ga", 0.3333, 0.1667, 0.2236], ["Ga", 0.5, 0.5, 0.2236], ["Ga", 0.6667, 0.8333, 0.2236], ["Ga", 0.5, 0.0, 0.2236], ["Ga", 0.6667, 0.3333, 0.2236], ["Ga", 0.8333, 0.6667, 0.2236], ["Ga", 0.8333, 0.1667, 0.2236], ["N", 0.1667, 0.6667, 0.2374], ["N", 0.3333, 1.0, 0.2374], ["N", 0.1667, 0.1667, 0.2374], ["N", 0.3333, 0.5, 0.2374], ["N", 0.5, 0.8333, 0.2374], ["N", 0.5, 0.3333, 0.2374], ["N", 0.6667, 0.6667, 0.2374], ["N", 0.8333, 1.0, 0.2374], ["N", 0.6667, 0.1667, 0.2374], ["N", 0.8333, 0.5, 0.2374], ["N", 0.0, 0.8333, 0.2374], ["N", 1.0, 0.3333, 0.2374], ["H", 0.3333, 1.0, 0.2593], ["H", 0.1667, 0.1667, 0.2593], ["H", 0.3333, 0.5, 0.2593], ["H", 0.5, 0.8333, 0.2593], ["H", 0.6667, 0.6667, 0.2593], ["H", 0.6667, 0.1667, 0.2593], ["H", 0.8333, 0.5, 0.2593], ["H", 0.0, 0.8333, 0.2593], ["H", 1.0, 0.3333, 0.2593], ["O", 0.3305, 0.6948, 0.9582], ["Al", 0.6937, 0.796, 0.7057], ["Al", 0.6556, 0.8257, 0.7764], ["Al", 0.3598, 0.0681, 0.7394], ["O", 0.8945, 0.0921, 0.9107], ["N", 0.455, 0.2777, 0.8565], ["Sc", 0.5104, 0.6671, 0.9296], ["Al", 0.0922, 0.0696, 0.7373], ["Al", 0.1132, 0.6352, 0.6665], ["N", 0.9699, 0.4675, 0.6485], ["O", 0.1245, 0.1739, 0.8636], ["N", 0.7413, 0.7251, 0.7835], ["O", 0.3162, 0.1633, 0.6445], ["O", 0.3738, 0.6665, 0.6419], ["Al", 0.5525, 0.933, 0.8773], ["Al", 0.6231, 0.2338, 0.7067], ["Al", 0.8974, 0.5139, 0.7216], ["O", 0.0113, 0.0174, 0.9592], ["N", 0.9753, 0.3527, 0.8841], ["Al", 0.657, 0.9817, 0.9447], ["Sc", 0.1536, 0.3548, 0.8837], ["O", 0.0193, 0.4514, 0.7343], ["Al", 0.4979, 0.826, 0.6599], ["N", 0.2886, 0.285, 0.8126], ["N", 0.5193, 0.4885, 0.7456], ["N", 0.4973, 0.3177, 0.9128], ["Al", 0.9307, 0.1126, 0.7866], ["O", 0.5306, 0.7991, 0.8514], ["Al", 0.1073, 0.8198, 0.7254], ["Al", 0.1234, 0.8072, 0.8286], ["O", 0.6723, 0.8736, 0.7381], ["Al", 0.6723, 0.2964, 0.8101], ["Sc", 0.3505, 0.9869, 0.6679], ["Al", 0.0081, 0.1716, 0.9426], ["O", 0.7069, 0.7272, 0.9122], ["Al", 0.8178, 0.1872, 0.8904], ["Al", 0.0632, 0.3184, 0.729], ["N", 0.7416, 0.4247, 0.699], ["O", 0.1027, 0.3178, 0.9634], ["Sc", 0.741, 0.6389, 0.8288], ["O", 0.286, 0.8128, 0.8141], ["O", 0.5239, 0.5606, 0.8315], ["O", 0.5002, 0.2364, 0.731], ["N", 0.6374, 0.4349, 0.8022], ["Al", 0.8086, 0.4802, 0.6601], ["O", 0.02, 0.0181, 0.7926], ["O", 0.9987, 0.7537, 0.799], ["Al", 0.8583, 0.5279, 0.9471], ["O", 0.1549, 0.3039, 0.6511], ["N", 0.1736, 0.7324, 0.7533], ["O", 0.4478, 0.9847, 0.7507], ["Al", 0.2668, 0.1765, 0.8464], ["N", 0.4583, 0.5, 0.9554], ["Al", 0.297, 0.714, 0.7836], ["Al", 0.2111, 0.1118, 0.7948], ["N", 0.7222, 0.5447, 0.8686], ["Al", 0.2137, 0.4009, 0.8126], ["O", 0.7169, 0.3704, 0.961], ["Al", 0.0673, 0.7431, 0.8966], ["Al", 0.1715, 0.6135, 0.7216], ["O", 0.6691, 0.8661, 0.642], ["Sc", 0.6293, 0.072, 0.7743], ["Al", 0.6218, 0.5028, 0.7106], ["O", 0.0489, 0.5351, 0.7989], ["O", 0.8657, 0.16, 0.6433], ["O", 0.8493, 0.5596, 0.7554], ["Al", 0.3689, 0.2978, 0.7291], ["O", 0.6726, 0.8388, 0.9602], ["N", 0.1578, 0.8063, 0.6475], ["O", 0.9677, 0.2504, 0.6962], ["O", 0.5288, 0.7244, 0.6887], ["O", 0.4589, 0.454, 0.6422], ["O", 0.3497, 0.1843, 0.9605], ["Al", 0.5422, 0.4385, 0.8828], ["O", 0.5349, 0.1176, 0.8066], ["Sc", 0.1893, 0.0143, 0.9358], ["N", 0.2354, 0.9916, 0.7069], ["O", 0.6945, 0.1346, 0.7225], ["O", 0.813, 0.354, 0.8348], ["O", 0.6529, 0.3739, 0.6408], ["Al", 0.3781, 0.8931, 0.9312], ["O", 0.1952, 0.5513, 0.6857], ["N", 0.2309, 0.0116, 0.8269], ["N", 0.7464, 0.99, 0.7988], ["O", 0.1885, 0.2341, 0.9207], ["Al", 0.9279, 0.365, 0.8069], ["O", 0.0265, 0.2787, 0.8054], ["O", 0.456, 0.3942, 0.6925], ["O", 0.8039, 0.9671, 0.6916], ["Al", 0.8308, 0.0991, 0.7166], ["O", 0.7806, 0.2707, 0.7832], ["Sc", 0.555, 0.2165, 0.9395], ["O", 0.9215, 0.5831, 0.9122], ["O", 0.0014, 0.8805, 0.7434], ["Al", 0.1673, 0.6802, 0.9487], ["O", 0.2916, 0.5359, 0.7856], ["Al", 0.4839, 0.3141, 0.6592], ["Al", 0.7172, 0.9161, 0.8377], ["Al", 0.0122, 0.6319, 0.7756], ["Al", 0.3658, 0.3294, 0.937], ["Sc", 0.4727, 0.8425, 0.728], ["Al", 0.8359, 0.9928, 0.6544], ["Al", 0.1597, 0.1419, 0.6629], ["O", 0.4844, 0.8022, 0.7773], ["Sc", 0.9598, 0.005, 0.8793], ["Al", 0.6749, 0.5428, 0.77], ["N", 0.9649, 0.1404, 0.7461], ["N", 0.9977, 0.9798, 0.6475], ["Sc", 0.8492, 0.8263, 0.9417], ["O", 0.8409, 0.666, 0.9625], ["N", 0.2608, 0.139, 0.7575], ["O", 0.2536, 0.4883, 0.8468], ["N", 0.5309, 0.8816, 0.9148], ["Al", 0.9989, 0.3183, 0.6607], ["O", 0.5213, 0.0162, 0.9599], ["O", 0.8526, 0.6531, 0.6457], ["Al", 0.9996, 0.8133, 0.6562], ["O", 0.012, 0.5408, 0.9626], ["Sc", 0.3675, 0.5265, 0.671], ["O", 0.7449, 0.6757, 0.7054], ["O", 0.4612, 0.0143, 0.8621], ["N", 0.1996, 0.8592, 0.9583], ["O", 0.338, 0.6389, 0.7334], ["N", 0.998, 0.8687, 0.9051], ["O", 0.2155, 0.7425, 0.9124], ["Al", 0.3905, 0.9935, 0.8269], ["Al", 0.3694, 0.52, 0.7525], ["N", 0.0343, 0.6956, 0.8589], ["O", 0.4063, 0.8661, 0.6902], ["Sc", 0.8931, 0.4889, 0.8704], ["O", 0.4419, 0.5377, 0.8893], ["O", 0.4828, 0.9592, 0.6409], ["O", 0.5112, 0.1802, 0.677], ["O", 0.6593, 0.1924, 0.9011], ["Al", 0.4336, 0.6108, 0.855], ["Al", 0.4768, 0.3855, 0.8222], ["Al", 0.8113, 0.7216, 0.884], ["N", 0.0401, 0.6657, 0.7013], ["Al", 0.4862, 0.1667, 0.8849], ["O", 0.8172, 0.127, 0.959], ["O", 0.7344, 0.0429, 0.8646], ["N", 0.1944, 0.1133, 0.7022], ["Al", 0.9291, 0.8421, 0.7792], ["N", 0.8197, 0.8383, 0.8523], ["O", 0.2429, 0.3684, 0.7322], ["O", 0.3703, 0.0388, 0.9137]]}, "definitions": "The barrier for holes is the channel's valence edge less the insulator's, and that for electrons is the insulator's conduction edge less the channel's. By our own rule, the glass's valence edge passes over one filled level for every 20 anions, which in oxides usually puts it 0.2 to 0.7 eV under the highest, and with nitrogen can put it further. Its conduction edge passes over up to as many empty levels that are spread over fewer than ten atoms.", "run_times": ["r²SCAN and HSE06 on the channel's crystal (4 atoms): 11 s on 16 vCPUs (Intel Xeon).", "melt, quench and vibrations of the glass with PET-MAD, 6 runs (127 atoms): 2,726 to 3,466 s each on 4 vCPUs (AMD EPYC).", "r²SCAN relaxation of the glass in the DFT code, 6 runs (127 atoms): 170 to 368 s each on 16 vCPUs (Intel Xeon).", "levels of the glass in the DFT code, once with HSE06 and twice with dielectric-dependent PBE0, 6 runs (127 atoms): 301 to 495 s each on 16 vCPUs (Intel Xeon).", "melt and quench of the insulator on the channel with PET-MAD, 10 runs (314 atoms): 1,390 to 2,161 s each on 16 vCPUs (AMD EPYC).", "r²SCAN relaxation of the stack in the DFT code, 10 runs (404 atoms): 426 to 884 s each on 16 vCPUs (Intel Xeon)."]}